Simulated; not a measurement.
{"formula": "BiScMoO6", "space_group": "P-31c", "property": "electric field gradients and quadrupole couplings", "method": {"name": "r²SCAN", "program": "dft", "known_error": "In our tests on 74 crystals, 83 quadrupole couplings of various elements lay typically 10% from the measured ones, and within 25% four times in five, though small ones can be far off."}, "notes": ["The gradients are for atoms at rest. Vzz is the tensor's principal value of largest size. A coupling is the size of eQVzz/h, for the isotope's tabulated quadrupole moment Q (Stone, IAEA, INDC(NDS)-0833, 2021, and for Bi arXiv:2503.19488). The gradients are calculated with harder PAW data than usual, which can change the gradients at elements other than Bi by about a tenth.", "Spin–orbit coupling is left out, which can move the gradients at and beside Bi. In our tests it moved some heavy elements' by next to nothing, and Bi's in Bi₂Se₃ by over half.", "The remaining notes are on the crystal's structure and ground state.", "With spin–orbit coupling a gap in r²SCAN is usually too narrow, so it needn't be nearer the real one than the gap without."], "structure": {"cell": {"a": 5.303, "c": 9.745}, "sites": [["Bi", "2b", 0, 0, 0], ["Sc", "2c", "1/3", "2/3", 0.25], ["Mo", "2d", "2/3", "1/3", 0.25], ["O", "12i", 0.0238, 0.3769, 0.6398]], "relaxed_in": "r²SCAN", "starting_structure": "a calculated one from the Alexandria database"}, "values": {"sites": {"Bi": {"Vzz_1e21_V_per_m2": -4.91, "asymmetry": 0.0, "Vzz_axis": "along c", "isotope": "209Bi", "quadrupole_coupling_size_MHz": 50.1, "highest_NQR_line_MHz": 8.35}, "Sc": {"Vzz_1e21_V_per_m2": 1.46, "asymmetry": 0.0, "isotope": "45Sc", "quadrupole_coupling_size_MHz": 7.76, "highest_NQR_line_MHz": 1.66}, "Mo": {"Vzz_1e21_V_per_m2": 2.17, "asymmetry": 0.0, "isotope": "95Mo", "quadrupole_coupling_size_MHz": 1.15, "highest_NQR_line_MHz": 0.346}, "O": {"Vzz_1e21_V_per_m2": 3.78, "asymmetry": 0.07, "isotope": "17O", "quadrupole_coupling_size_MHz": 2.34, "highest_NQR_line_MHz": 0.701}}}, "ground_state": {"method": "r²SCAN", "program": "dft", "energy_above_hull_meV_per_atom": 75, "magnetic_order": "none"}, "notes_on_the_results": {"notes": ["By Löwdin's projections, Bi's p orbital along the axis of Vzz holds 0.49 electrons, and the two across it 0.47 each on average. These counts move charge from anions to cations, so they compare only between sites with like neighbours, and to about 0.03 electron. In our tests an imbalance of under 0.2 electron followed the gradient poorly.", "The remaining notes are on the crystal's structure and ground state.", "At its size, the gap in r²SCAN is typically 20 to 40% too narrow, by our tests, and can be under half the real one."]}, "run_times": {"this_property": ["r²SCAN single point with electric field gradients (18 atoms, 196 k-points, 800 eV cutoff): 28 s on 4 vCPUs (AMD EPYC).", "r²SCAN single point (18 atoms, 196 k-points): 17 s on 4 vCPUs (AMD EPYC).", "Together these used 3.0 vCPU-minutes."]}}